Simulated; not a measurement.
{"formula": "Zr2AgAl3", "space_group": "R-3m", "property": "optical response and colour of a metal", "method": {"name": "r²SCAN", "program": "dft", "known_error": "In our tests on 21 metals, its reflectance near 633 nm missed the measured one by 4 percentage points in the median, but by 19 to 28 in copper, TiN and AuAl₂, and in an earlier test by 38 in VN."}, "notes": ["The spectrum is that of independent particles, without local fields or spin–orbit coupling. The free electrons' damping isn't calculated, but taken as 0.1 eV. The transitions between bands are smeared by 0.1 eV, and their lifetimes, which would smooth peaks and dips, are left out.", "A reflectance is a flat surface's at normal incidence, and the colour is that of its mirror reflection in daylight. They and ε are means over polarisations. The film is free-standing and has that mean ε, and the sunlight is AM1.5G. The sphere is far smaller than the wavelength, and a value for a range is a mean over photon energy.", "These are the figures of the magnetic order that is given, and can change much with that order. The plasma energy and colour can be far off if the moments are false.", "The lowest plasmon is taken as the first energy at which ε₁ rises through zero with an ε₂ under 2, or under 5 if that zero is sharp. The strongest peak of energy loss can lie far higher. Over 8 eV ε₁ often grazes zero, so the plasmon can be many eV wide, and another zero could have counted. Its energy hasn't been tested against measurement.", "The remaining notes are on the crystal's structure and ground state.", "r²SCAN can give a metal moments that are too large, or that the real one lacks, and can choose the wrong order."], "values": {"unscreened_plasma_energy_of_free_electrons_eV": 3.66, "least_unscreened_plasma_energy_over_polarisations_eV": 3.57, "polarisation_of_plasmon_and_onset": "none, as they are those of the mean ε", "lowest_plasmon_eV": 16.25, "interband_onset_eV": null, "reflectance_percent": {"450 nm": 49, "550 nm": 50, "633 nm": 50, "650 nm": 51}, "permittivity_at_633_nm": {"ε1": 2.5, "ε2": 19}, "interband_ε2": {"0.5 eV": 52, "0.75 eV": 39, "1 eV": 30, "1.25 eV": 27, "1.5 eV": 22, "2 eV": 18, "3 eV": 15, "5 eV": 11}, "colour_CIELAB": {"L*": 76, "a*": 0, "b*": 1, "C*": 1}, "sunlight_absorbed_by_an_opaque_piece_percent": 45, "daylight_through_a_10_nm_film_percent": 25, "width_of_hyperbolic_range_eV": 0.0, "absorption_of_a_small_sphere_in_water_um2_per_um3": {"400 to 700 nm": 14, "700 to 1350 nm": 5.7}, "mean_interband_ε2_from_800_to_2500_nm": 32}, "structure": {"cell": {"a": 5.387, "c": 12.812}, "sites": [["Zr", "6c", 0, 0, 0.378], ["Ag", "3a", 0, 0, 0], ["Al", "9d", 0.5, 0, 0.5]], "relaxed_in": "r²SCAN", "starting_structure": "a calculated one, made by putting other elements into a structure from the Materials Project or the Crystallography Open Database and relaxing it with the learned potential PET-OMat"}, "ground_state": {"method": "r²SCAN", "program": "dft", "energy_above_hull_meV_per_atom": 7, "magnetic_order": "ferromagnetic"}, "notes_on_the_results": {"notes": ["The free electrons' plasma energy is 3.66 eV (3.6 across c and 3.8 along c). The mean ε₁ first rises through zero at 1.13 eV, but with an ε₂ of 29 that is too damped to count as a plasmon. The lowest zero that is sharp, or has little loss, is the plasmon at 16.25 eV.", "The mean ε₂ of the transitions between bands is already over 1 at 0.3 eV, the lowest energy that is looked at, so no onset is given. A clear window, in which it stays under 1 just above the plasmon, is looked for only where the plasmon lies under 5 eV.", "At 633 nm, depending on the polarisation, it reflects 49% across c and 52% along c, a contrast of 3 points.", "The absorption of a small sphere of it in water has no strong, clear peak between 0.5 and 5 eV, but rises to 43 μm² per μm³ by 5 eV. The sphere's plasmon needs ε₁ near −3.5 and a small ε₂.", "From 4.31 eV to 5.29 eV, ε₁ is negative for one polarisation and positive for another, and that is the widest of several such stretches. But to count as hyperbolic it has to be larger in size than ε₂ in both, and no such range is 0.05 eV wide. Within that stretch it comes nearest at 4.78 eV, where ε is 0.80 + 10i across c and −1.0 + 13i along c.", "The remaining notes are on the crystal's structure and ground state.", "The crystal lies 7 meV per atom above another structure of this formula, one from our own calculations in space group P6_3/mmc."]}, "run_times": {"this_property": ["r²SCAN single point with independent-particle optics (6 atoms, 1,024 k-points, 43 empty bands, spin-polarised): 31 min on 4 vCPUs (AMD EPYC)."]}}